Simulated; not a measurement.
{"formula": "Li3ScF6", "space_group": "P-3c1", "property": "Bader charges", "method": {"name": "r²SCAN, with Bader's analysis of the density", "program": "our DFT code", "known_error": "In our tests on over 100 crystals, our DFT code's and VASP's mean charges of an element differed by 0.01 e in the median, and by about 0.3 e at most, in perchlorates, where our DFT code's match a calculation with all the electrons."}, "notes": ["A Bader charge is not an oxidation state: in a salt it's usually smaller, and in an alloy it also counts how the atoms share the space.", "Our own script averages the atoms' charges, and gives any maximum of the density on a bond between two like atoms of a non-metal or metalloid to those atoms.", "The remaining notes are on the crystal's structure and ground state.", "The gap of a halide in r²SCAN is typically 25 to 35% too narrow, by our tests."], "caution": "The crystal's structure or ground state is in some doubt; see the notes after the results.", "structure": {"cell": {"a": 8.728, "c": 9.386}, "sites": [["Li", "6f", 0.3037, 0, 0.25], ["Li", "12g", 0.0152, 0.3572, 0.5345], ["Sc", "2b", 0, 0, 0], ["Sc", "4d", "1/3", "2/3", 0.2599], ["F", "12g", 0.1099, 0.5395, 0.3794], ["F", "12g", 0.1092, 0.2286, 0.3907], ["F", "12g", 0.2145, 0.445, 0.1391]], "relaxed_in": "r²SCAN", "starting_structure": "a calculated one from the Materials Project"}, "values": {"mean_charges_e": {"Li": 0.92, "Sc": 2.25, "F": -0.83}, "mean_basin_volumes_Å3": {"Li": 2.9, "Sc": 8.1, "F": 14.4}}, "ground_state": {"method": "r²SCAN", "program": "our DFT code", "energy_above_hull_meV_per_atom": 9, "magnetic_order": "none"}, "notes_on_the_results": {"notes": ["The remaining notes are on the crystal's structure and ground state.", "Learned potentials relaxed some other structures of this formula and put them higher, and DFT didn't calculate them, so one may still be lower."]}, "run_times": {"this_property": ["Our DFT code, r²SCAN single point with Bader charges (60 atoms, 100 k-points): 24 s on 16 vCPUs (AMD EPYC)."]}}